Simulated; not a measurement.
{"formula": "MnPd3Zn2", "space_group": "Cmmm", "property": "altermagnetism and spin splitting", "method": {"name": "r²SCAN", "program": "dft", "known_error": "Its classing of a given order agreed with a second analysis for all 137 antiferromagnets in our tests, so it is as sure as the calculated order and structure."}, "notes": ["In the calculated order, spins are opposed in all of the Mn–Mn pairs at 2.86 Å and in none at 4.08 Å. The real crystal's pattern can be another.", "The remaining notes are on the crystal's structure and ground state.", "r²SCAN can give a metal moments that are too large, or that the real one lacks, and can choose the wrong order."], "values": {"is_altermagnet": false, "largest_spin_moment_within_a_sphere_μB": 4.12}, "structure": {"cell": {"a": 4.08, "b": 12.228, "c": 6.84}, "sites": [["Mn", "4i", 0, 0.1679, 0], ["Pd", "4k", 0, 0, 0.2548], ["Pd", "8n", 0, 0.3344, 0.2571], ["Zn", "2b", 0.5, 0, 0], ["Zn", "2c", 0.5, 0, 0.5], ["Zn", "4j", 0, 0.1674, 0.5]], "relaxed_in": "r²SCAN", "starting_structure": "a calculated one from the Alexandria database"}, "ground_state": {"method": "r²SCAN", "program": "dft", "energy_above_hull_meV_per_atom": 6, "magnetic_order": "antiferromagnetic"}, "notes_on_the_results": {"notes": ["It isn't an altermagnet, since a translation takes one spin's atoms to the other's, which makes the two spins' bands the same at every k-point. None of the orders that were searched is one."]}}